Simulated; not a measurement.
{"formula": "ScAl2F9", "space_group": "P-3m1", "property": "band gap under pressure", "method": {"name": "r²SCAN, from cells of slightly less and more volume with the shape and atoms relaxed, at 0 K", "program": "dft", "known_error": "In our tests of r²SCAN on nine mostly stiff crystals without moments, the gap's dE/d ln V was on average 1.0 eV from the measured one and its dE/dP 7 meV per GPa, though a soft crystal's error per GPa can be many times that."}, "notes": ["The remaining notes are on the crystal's structure and ground state.", "The gap of a halide in r²SCAN is typically 25 to 35% too narrow, by our tests."], "structure": {"cell": {"a": 5.269, "c": 6.531}, "sites": [["Sc", "1a", 0, 0, 0], ["Al", "2d", "1/3", "2/3", 0.3471], ["F", "3f", 0.5, 0, 0.5], ["F", "6i", 0.1749, 0.8251, 0.1843]], "relaxed_in": "r²SCAN", "starting_structure": "a calculated one, made by putting other elements into a structure from the Materials Project or the Crystallography Open Database and relaxing it with the learned potential PET-OMat"}, "values": {"gap_slope_with_pressure_meV_per_GPa": 56.8, "gap_slope_with_log_volume_eV": -6.88, "least_direct_gap_slope_with_log_volume_eV": -6.94, "hydrostatic_bulk_modulus_GPa": 121}, "ground_state": {"method": "r²SCAN", "program": "dft", "energy_above_hull_meV_per_atom": 15, "band_gap_eV": 7.45, "magnetic_order": "none"}, "notes_on_the_results": {"notes": ["With 2% less and more volume (steps of 0.02 in ln V), and the shape and atoms relaxed, the pressure changes by +2.52 and −2.32 GPa, which is a bulk modulus of 121 GPa. Each 1% of volume changes a by 0.35% and c by 0.30%.", "The r²SCAN gap changes by +137 meV when squeezed and by −138 meV when stretched, so dE/d ln V is −6.88 eV and dE/dP is 56.8 meV per GPa.", "The least direct gap changes by +139 meV when squeezed and by −139 meV when stretched, so its dE/d ln V is −6.94 eV and its dE/dP is 57.3 meV per GPa."]}, "run_times": {"this_property": ["r²SCAN relaxation in a fixed cell, 5 runs (12 atoms, 288 k-points): from 7 s (2 steps) to 12 s (4 steps) on 16 vCPUs (AMD EPYC), summing to 44 s.", "r²SCAN single point with band energies, 3 runs (12 atoms, 72 k-points, bands at 24 k-points): 7 to 8 s each on 4 vCPUs (AMD EPYC), summing to 22 s.", "Together these used 13 vCPU-minutes."]}}